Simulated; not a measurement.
{"material": "amorphous Sb₃₄P₁₄Te₅₂", "nominal_atomic_percent": {"P": 14.0, "Sb": 34.0, "Te": 52.0}, "how_its_cells_were_made": "A learned potential (a NEP) cooled 6 melts of about 100 atoms (starting temperature 1200 K) at 0.7 to 6.3 K/ps, under 0.3 GPa, and another, PET-MAD, annealed them. VASP, in r²SCAN+rVV10 without spin, then relaxed each glass's atoms and volume at 0 K. The melts were cooled under a load, which was chosen to bring six trial glasses near their measured densities. So fast a quench leaves more disorder than a real glass has, and the composition may really crystallise or unmix.", "cell": "Number 1 of 6. One cell's values scatter about the glass's.", "atoms_in_the_cell": {"P": 14, "Sb": 34, "Te": 52}, "structure": {"method": "A learned potential's quench, last relaxed in r²SCAN+rVV10 by our DFT code.", "cubic_cell_side_angstrom": 14.976, "positions_angstrom": {"P": [[2.99, 0.34, 8.36], [11.49, 5.04, 3.51], [8.92, 7.54, 3.07], [4.49, 0.77, 6.75], [10.33, 7.66, 1.4], [13.05, 7.78, 3.62], [9.92, 8.8, 4.58], [1.3, 0.54, 6.84], [12.08, 6.55, 1.97], [9.47, 5.67, 4.23], [12.32, 6.34, 5.19], [2.84, 0.97, 5.29], [10.31, 7.01, 5.93], [11.82, 9.54, 3.77]], "Sb": [[8.22, 3.47, 2.84], [5.32, 1.37, 1.59], [14.22, 3.63, 2.51], [14.18, 10.43, 9.97], [10.16, 6.53, 10.58], [8.77, 11.29, 4.33], [3.33, 12.96, 4.19], [14.43, 7.34, 7.09], [5.33, 11.95, 11.11], [2.01, 1.04, 14.1], [5.3, 13.25, 6.39], [2.7, 3.52, 4.81], [13.78, 5.15, 13.3], [2.91, 6.12, 1.59], [6.17, 7.93, 10.86], [14.18, 12.52, 13.47], [13.32, 1.21, 11.54], [9.25, 2.34, 10.47], [1.07, 9.45, 3.0], [0.74, 2.29, 10.39], [0.99, 12.95, 6.48], [8.4, 2.12, 14.08], [4.04, 7.16, 6.23], [5.5, 3.88, 8.07], [0.91, 8.9, 13.87], [11.93, 3.76, 6.96], [12.91, 10.49, 5.94], [1.79, 6.61, 10.57], [9.06, 6.19, 14.56], [4.0, 12.59, 14.82], [9.05, 10.87, 12.16], [8.14, 1.46, 6.46], [11.85, 14.14, 4.77], [5.52, 9.47, 3.27]], "Te": [[8.12, 0.74, 1.62], [1.56, 8.78, 8.49], [1.55, 13.66, 0.74], [3.51, 7.44, 12.62], [6.61, 0.99, 10.32], [4.85, 9.89, 9.29], [6.63, 10.11, 5.85], [2.83, 4.75, 7.55], [5.04, 0.21, 13.94], [6.2, 2.97, 4.74], [14.28, 12.62, 4.13], [14.23, 7.48, 11.64], [6.36, 6.57, 7.97], [14.87, 3.51, 5.26], [10.63, 12.07, 6.6], [8.75, 8.83, 9.68], [10.2, 0.13, 8.64], [1.38, 4.12, 12.48], [10.77, 13.02, 2.45], [4.88, 3.13, 10.71], [3.04, 9.53, 0.97], [13.97, 12.86, 8.49], [10.24, 2.04, 4.68], [2.06, 3.31, 1.79], [9.33, 4.09, 8.16], [7.56, 14.14, 4.78], [14.0, 0.82, 2.91], [12.14, 8.67, 8.18], [1.8, 14.89, 11.53], [10.48, 3.79, 0.13], [13.71, 10.3, 0.19], [10.14, 14.85, 13.18], [1.32, 11.26, 11.98], [12.03, 3.7, 11.22], [7.93, 12.63, 10.14], [2.93, 10.26, 5.06], [6.03, 3.94, 0.62], [5.42, 12.79, 2.31], [6.43, 9.95, 13.05], [0.19, 6.59, 0.68], [1.59, 6.79, 4.06], [12.15, 11.98, 11.42], [14.06, 1.87, 14.23], [13.74, 5.13, 8.85], [7.94, 10.02, 1.71], [3.22, 12.82, 8.76], [10.97, 7.66, 13.12], [12.66, 1.18, 7.98], [12.26, 0.01, 0.76], [5.58, 6.59, 3.84], [8.03, 5.06, 11.69], [8.63, 12.8, 14.37]]}}, "density": {"method": "The volume that VASP's r²SCAN+rVV10 gave after the learned potential's quench.", "known_error": "It was about 4% under the measured density in 32 chalcogenide glasses and films.", "g_per_cm3": 5.54}, "thermal_conductivity": {"method": "Calculated by the harmonic theory of Allen and Feldman, in r²SCAN+rVV10 without spin, by our plane-wave PAW DFT code. That relaxed the cell's atoms again at its volume, to 0.003 eV/Å, and found its force constants by perturbation theory, at 300 eV and Γ. They were interpolated to 4×4×4 wavevectors, with the long-ranged forces of the Born charges. A mode's diffusivity sums its couplings to the others by the heat flux, and we gave that sum's delta function a Gaussian's standard deviation of 0.3 meV, which is four spacings of the lower half of the modes. The modes have Bose–Einstein statistics, and the structure is frozen at every temperature. Anharmonicity, the long free paths of sound waves, any electrons' heat and a film's interfaces are left out.", "known_error": "It usually reads low, and it failed its check on changes. For about 35 chalcogenide glasses and films at room temperature, it gave a median of about 0.75 of the measured value, and 0.6 to 1.15 for eight in ten. Most bulk selenides read about 0.7, as did Ge₂Sb₂Te₅, the best-measured film, while one laboratory's films and two Te-rich glasses mostly read high. It followed the changes among bulk Ge–Ga–Se glasses, but among like tellurides it did worse than assuming none. Other temperatures are unchecked, and many such glasses soften or crystallise below 600 K.", "at_300_k_w_per_m_k": 0.166, "along_x_y_and_z_at_300_k_w_per_m_k": [0.159, 0.181, 0.157], "by_temperature_w_per_m_k": {"100 K": 0.154, "150 K": 0.161, "200 K": 0.164, "250 K": 0.165, "300 K": 0.166, "400 K": 0.166, "500 K": 0.167, "600 K": 0.167}}, "dielectric_response": {"method": "Perturbation theory in r²SCAN+rVV10 by our DFT code, on one shifted k-point, with the ions' part from the harmonic modes at Γ. One soft mode can dominate that part in a cell.", "known_error": "These weren't checked against measurements, and defect levels in a quenched cell's gap can inflate them. In 99 chalcogenide cells the electronic constant was a median 6% above that of a method in VASP, and the static one 9%. In this cell, the program warned that the k-points may be too few for this response.", "electronic_dielectric_constant": 22.1, "static_dielectric_constant": 70.3, "mean_born_charges_e": {"P": -0.45, "Sb": 3.54, "Te": -2.19}}, "notes_on_the_results": {"remarks": ["3 of the 6 melts showed Bragg peaks at first, and ended amorphous only when cooled again, faster."]}, "run_times": ["r²SCAN+rVV10 relaxation, perturbation theory with a field and Allen–Feldman sums in our DFT code (100 atoms): 2,629 s on 16 vCPUs (AMD EPYC)."]}